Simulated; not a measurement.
{"material": "amorphous Ge₂₈Te₇₂", "nominal_atomic_percent": {"Ge": 28.0, "Te": 72.0}, "how_its_cells_were_made": "A learned potential (a NEP) cooled 6 melts of about 100 atoms (starting temperature 1200 K) at 0.7 K/ps, under 0.3 GPa, and another, PET-MAD, annealed them. VASP, in r²SCAN+rVV10 without spin, then relaxed each glass's atoms and volume at 0 K. The melts were cooled under a load, which was chosen to bring six trial glasses near their measured densities. So fast a quench leaves more disorder than a real glass has, and the composition may really crystallise or unmix.", "cell": "Number 1 of 6. One cell's values scatter about the glass's.", "atoms_in_the_cell": {"Ge": 28, "Te": 72}, "structure": {"method": "A learned potential's quench, last relaxed in r²SCAN+rVV10 by our DFT code.", "cubic_cell_side_angstrom": 15.161, "positions_angstrom": {"Ge": [[1.68, 7.56, 0.38], [11.23, 7.21, 2.54], [2.7, 1.2, 5.0], [7.96, 4.56, 13.49], [9.47, 13.67, 1.72], [10.9, 5.32, 5.89], [13.72, 4.87, 1.3], [9.84, 11.4, 6.93], [8.98, 10.69, 14.41], [6.56, 10.62, 7.95], [9.68, 9.79, 4.86], [2.85, 10.01, 7.75], [12.3, 9.84, 12.67], [2.32, 3.0, 8.54], [11.09, 14.4, 5.23], [3.38, 11.83, 1.83], [5.47, 14.71, 11.54], [1.52, 13.8, 11.33], [5.93, 3.23, 13.26], [1.0, 11.22, 2.31], [3.15, 12.2, 8.78], [14.19, 4.57, 3.77], [4.65, 1.98, 1.74], [12.76, 8.36, 6.59], [0.86, 14.07, 14.93], [10.5, 1.53, 13.7], [5.79, 14.87, 1.22], [6.94, 3.86, 9.86]], "Te": [[13.25, 14.37, 6.66], [8.83, 8.25, 2.18], [9.5, 0.7, 11.36], [1.81, 6.41, 6.21], [12.5, 11.14, 6.92], [7.18, 4.95, 7.5], [4.74, 4.34, 11.18], [1.65, 5.05, 3.72], [5.66, 7.72, 4.93], [0.52, 10.42, 4.77], [2.37, 13.8, 5.24], [4.65, 13.43, 3.58], [14.64, 13.3, 1.84], [2.87, 0.71, 12.37], [9.24, 3.2, 0.14], [7.8, 8.79, 13.0], [6.94, 10.18, 5.26], [1.3, 14.07, 8.69], [3.25, 10.19, 5.2], [9.12, 13.95, 6.85], [2.95, 7.81, 13.29], [9.64, 3.54, 7.37], [14.99, 9.95, 12.22], [0.81, 5.12, 0.06], [0.61, 7.29, 11.89], [13.12, 8.44, 3.85], [7.71, 11.73, 1.28], [6.27, 12.21, 12.14], [13.11, 7.08, 9.77], [3.05, 11.65, 11.33], [10.07, 7.7, 6.78], [0.69, 8.72, 8.08], [11.88, 15.14, 10.2], [8.94, 12.74, 12.79], [5.16, 1.67, 5.74], [13.48, 5.16, 6.27], [4.46, 4.01, 0.06], [12.77, 2.59, 13.11], [13.84, 10.71, 9.57], [5.67, 3.42, 3.68], [6.71, 0.73, 13.63], [4.75, 9.7, 1.13], [10.63, 4.77, 3.33], [13.52, 4.25, 9.71], [3.93, 0.89, 8.85], [11.47, 10.28, 15.14], [11.18, 7.69, 11.64], [11.04, 1.48, 3.88], [12.18, 6.62, 0.19], [0.83, 2.23, 6.55], [2.16, 1.51, 2.46], [4.9, 8.84, 8.85], [12.59, 1.61, 8.02], [3.66, 5.15, 7.86], [7.73, 6.25, 3.77], [3.31, 7.64, 2.4], [13.86, 1.87, 3.8], [0.74, 3.14, 10.69], [14.58, 13.38, 12.83], [6.78, 1.22, 9.39], [7.96, 0.28, 2.83], [3.35, 13.22, 14.78], [8.81, 10.64, 9.24], [5.46, 13.0, 7.85], [9.08, 4.69, 11.16], [11.16, 12.5, 3.41], [15.1, 9.51, 0.64], [11.17, 14.49, 15.04], [6.79, 6.72, 14.48], [13.27, 2.31, 0.72], [1.04, 1.46, 14.37], [11.59, 11.8, 11.05]]}}, "density": {"method": "The volume that VASP's r²SCAN+rVV10 gave after the learned potential's quench.", "known_error": "It was about 4% under the measured density in 32 chalcogenide glasses and films.", "g_per_cm3": 5.35}, "thermal_conductivity": {"method": "Calculated by the harmonic theory of Allen and Feldman, in r²SCAN+rVV10 without spin, by our plane-wave PAW DFT code. That relaxed the cell's atoms again at its volume, to 0.003 eV/Å, and found its force constants by perturbation theory, at 300 eV and Γ. They were interpolated to 4×4×4 wavevectors. The long-ranged forces of the Born charges are left out in this cell, where the filled and empty levels at that k-point, which may be a defect's, lie within 0.5 eV, and the levels there are smeared by 0.05 eV. A mode's diffusivity sums its couplings to the others by the heat flux, and we gave that sum's delta function a Gaussian's standard deviation of 0.27 meV, which is four spacings of the lower half of the modes. The modes have Bose–Einstein statistics, and the structure is frozen at every temperature. Anharmonicity, the long free paths of sound waves, any electrons' heat and a film's interfaces are left out.", "known_error": "It usually reads low, and it failed its check on changes. For about 35 chalcogenide glasses and films at room temperature, it gave a median of about 0.75 of the measured value, and 0.6 to 1.15 for eight in ten. Most bulk selenides read about 0.7, as did Ge₂Sb₂Te₅, the best-measured film, while one laboratory's films and two Te-rich glasses mostly read high. It followed the changes among bulk Ge–Ga–Se glasses, but among like tellurides it did worse than assuming none. Other temperatures are unchecked, and many such glasses soften or crystallise below 600 K.", "at_300_k_w_per_m_k": 0.131, "along_x_y_and_z_at_300_k_w_per_m_k": [0.121, 0.136, 0.135], "by_temperature_w_per_m_k": {"100 K": 0.124, "150 K": 0.128, "200 K": 0.129, "250 K": 0.13, "300 K": 0.131, "400 K": 0.131, "500 K": 0.131, "600 K": 0.131}}, "run_times": ["r²SCAN+rVV10 relaxation, perturbation theory and Allen–Feldman sums in our DFT code (100 atoms): 2,995 s on 16 vCPUs (AMD EPYC)."]}